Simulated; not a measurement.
{"material": "amorphous Sn₆₈Zn₂₃Hf₉ oxide", "nominal_atomic_percent": {"Hf": 3.25, "O": 63.9, "Sn": 24.55, "Zn": 8.3}, "how_its_cells_were_made": "The learned potential PET-MAD-S 1.6 cooled 6 melts of about 100 atoms (starting temperature 3300 to 3800 K) at 73 to 250 K/ps, with its pressure corrected to DFT's, to 45% of their starting temperature, and then to 300 K in a few ps. VASP, in r²SCAN+rVV10 without spin, then relaxed each glass's atoms and volume at 0 K. Springs kept the hot anions from pairing. So fast a quench leaves more disorder than a real glass has, and the composition may really crystallise or unmix.", "cells": 6, "density": {"method": "The volume that VASP's r²SCAN+rVV10 gave after the learned potential's quench.", "known_error": "It was 4% from the measured density (root mean square) in 45 oxide glasses and dense films.", "g_per_cm3": 6.62}, "thermal_conductivity": {"method": "Calculated by the harmonic theory of Allen and Feldman, in r²SCAN+rVV10 without spin, by our plane-wave PAW DFT code. That relaxed each cell's atoms again at its volume, to 0.003 eV/Å, and found its force constants by perturbation theory, at 500 eV and Γ. They were interpolated to 4×4×4 wavevectors, with the long-ranged forces of the Born charges. A mode's diffusivity sums its couplings to the others by the heat flux, and we gave that sum's delta function a Gaussian's standard deviation of 1.1 meV, which is four spacings of the lower half of the modes. The modes have Bose–Einstein statistics, and the structure is frozen at every temperature. Anharmonicity, the long free paths of sound waves, any electrons' heat and a film's interfaces are left out.", "known_error": "It usually reads low, and it failed its check on films. For about 55 bulk oxide glasses at room temperature, it gave a median 0.8 of the measured value, and 0.65 to 1.1 for eight in ten. About a quarter of those were measured as diffusivities, which we multiplied by our own heat capacities. For 19 oxide and nitride films the median was 0.8 too, but that range was 0.5 to 1.6, and it predicted the changes between one laboratory's films no better than assuming none. In–Zn and In–Ga–Zn oxides read 0.45 to 0.75, and no oxide of Hf or Zr could be checked. Other temperatures are nearly unchecked, and the cold values can be much lower still, as Si₃N₄'s was at 100 K.", "numerical_tests": "In tests on three to fourteen oxide cells each, other k-points, a higher cutoff or HSE06 moved the value at 300 K by under 2%. Twice the atoms moved Al₂O₃'s by 2%, and SiO₂'s by −1 ± 8%. VASP's force constants, with our own sum, agreed within 3% in two cells.", "at_300_k_w_per_m_k": 0.794, "its_standard_error_over_the_cells": 0.01, "by_cell_at_300_k_w_per_m_k": {"1": 0.778, "2": 0.825, "3": 0.81, "4": 0.802, "5": 0.801, "6": 0.75}, "thermal_diffusivity_at_300_k_mm2_per_s": 0.319, "by_temperature_w_per_m_k": {"100 K": 0.423, "150 K": 0.568, "200 K": 0.67, "250 K": 0.743, "300 K": 0.794, "400 K": 0.858, "500 K": 0.893, "600 K": 0.914}}, "minimum_thermal_conductivity": {"method": "Cahill and Pohl's formula, for comparison, with the speeds of sound from Voigt's averages of VASP's r²SCAN+rVV10 elastic constants. For those a learned potential proposed how the ions follow a strain.", "known_error": "For about 75 oxides and nitrides, the value at 300 K was a median 1.0 times the measured one, and 0.7 to 1.6 for eight in ten. Such cells' Young's moduli average about a fifth under the measured ones, so the speeds are probably a tenth low.", "longitudinal_and_transverse_speeds_km_per_s": [5.12, 2.67], "at_300_k_w_per_m_k": 0.95, "at_high_temperature_w_per_m_k": 1.1}, "thermodynamics": {"method": "Our harmonic sums over the same r²SCAN+rVV10 modes of our DFT code, at constant volume.", "known_error": "They weren't checked against measurements. They leave out anharmonicity, expansion, the glass transition and the configurational entropy.", "heat_capacity_j_per_g_k": {"100 K": 0.161, "150 K": 0.238, "200 K": 0.298, "250 K": 0.343, "300 K": 0.376, "400 K": 0.418, "500 K": 0.442, "600 K": 0.456}, "vibrational_entropy_at_300_k_j_per_k_and_mole_of_atoms": 20.4, "zero_point_energy_mev_per_atom": 66.8}, "vibrations": {"method": "Our sums over the same harmonic r²SCAN+rVV10 modes and Allen–Feldman diffusivities of our DFT code, with the cells pooled. A participation ratio is 1 where all atoms share a mode's energy equally.", "known_error": "They weren't checked against measurements. In four cells of various glasses, VASP's wavenumbers agreed within about 5 cm⁻¹ (root mean square). So small a cell describes the lowest band poorly, and overstates a localised mode's participation ratio.", "columns": ["per cent of the modes", "their mean diffusivity in mm²/s", "per cent of the conductivity at 300 K", "their mean participation ratio at Γ", "per cent of the infrared intensity at Γ, by the Born charges of every cell"], "by_wavenumber_per_cm": {"0 to 50": [1.5, 0.882, 5.6, 0.19, 0.2], "50 to 100": [7.9, 0.462, 14.8, 0.25, 0.8], "100 to 150": [10.6, 0.416, 17.6, 0.31, 1.9], "150 to 200": [9.7, 0.385, 14.4, 0.37, 3.8], "200 to 250": [9.3, 0.318, 11.1, 0.39, 5.7], "250 to 300": [8.0, 0.244, 7.0, 0.38, 8.3], "300 to 350": [6.4, 0.217, 4.7, 0.32, 10.2], "350 to 400": [5.3, 0.207, 3.5, 0.26, 9.2], "400 to 450": [5.9, 0.226, 3.9, 0.26, 12.4], "450 to 500": [6.4, 0.256, 4.5, 0.27, 12.1], "500 to 550": [6.1, 0.271, 4.1, 0.27, 11.0], "550 to 600": [5.7, 0.26, 3.4, 0.24, 8.4], "600 to 650": [5.2, 0.226, 2.4, 0.22, 6.2], "650 to 700": [4.9, 0.206, 1.9, 0.19, 4.4], "700 to 750": [3.8, 0.147, 0.9, 0.14, 2.9], "750 to 800": [2.4, 0.067, 0.2, 0.07, 1.9], "800 to 850": [0.7, 0.024, 0.0, 0.02, 0.5], "850 to 900": [0.1, 0.026, 0.0, 0.01, 0.1]}}, "dielectric_response": {"method": "Perturbation theory in r²SCAN+rVV10 by our DFT code, on a shifted 2×2×2 mesh, with the ions' part from the harmonic modes at Γ. One soft mode can dominate that part in a cell, so these are medians over every cell.", "known_error": "These weren't themselves checked against measurements. In 356 oxide cells both constants were a median 2% above those of a method in VASP, whose static constant erred by about 25% against measured oxides. That one was 1.6 to 1.8 times too high for five of nine films with much La or Zr, and only 0.4 to 0.6 of the four highest measured constants, those of Nb₂O₅, SrTa₂O₆, LaLuO₃ and a bismuth borate.", "electronic_dielectric_constant": 4.22, "static_dielectric_constant": 14.3, "mean_born_charges_e": {"Hf": 4.84, "O": -2.1, "Sn": 4.09, "Zn": 2.21}}, "notes_on_the_results": {"remarks": ["1 of the 6 melts showed Bragg peaks at first, and ended amorphous only when cooled again, faster."]}, "run_times": ["r²SCAN+rVV10 relaxation, perturbation theory with a field and Allen–Feldman sums in our DFT code, 6 runs (97 to 102 atoms): 609 to 871 s each on 16 vCPUs (AMD EPYC)."]}